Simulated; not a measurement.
{"formula": "Sr2CuHfSe5", "space_group": "Cmc2_1", "property": "band gap", "method": {"name": "HSE06, without phonons or spin–orbit coupling", "program": "dft", "known_error": "In our tests HSE06 closed several narrow gaps, of up to 0.3 eV, and an optical one of 0.75 eV. A zero can also be false where the real crystal has a lower symmetry."}, "notes": ["The calculation keeps the crystal's symmetry, so it could miss a gap that needs orbitals or charges to order, or atoms to pair."], "structure": {"cell": {"a": 3.967, "b": 17.894, "c": 12.468}, "sites": [["Sr", "4a", 0, 0.1182, 0], ["Sr", "4a", 0, 0.1206, 0.3613], ["Cu", "4a", 0, 0.4353, 0.2577], ["Hf", "4a", 0, 0.1963, 0.6714], ["Se", "4a", 0, 0.0456, 0.6569], ["Se", "4a", 0, 0.297, 0.0259], ["Se", "4a", 0, 0.3031, 0.3205], ["Se", "4a", 0, 0.3445, 0.6791], ["Se", "4a", 0, 0.4997, 0.4226]], "relaxed_in": "r²SCAN+rVV10", "starting_structure": "a calculated one from the Alexandria database"}, "values": {"band_gap_eV": 0.0}, "ground_state": {"method": "r²SCAN+rVV10", "program": "dft", "energy_above_hull_meV_per_atom": 37, "band_gap_eV": 0.0, "band_gap_with_spin_orbit_eV": 0.0, "magnetic_order": "none"}, "run_times": {"this_property": ["HSE06 single point with band energies (18 atoms, 60 k-points, bands at 9 k-points): 86 s on 32 vCPUs (AMD EPYC).", "HSE06 single point (18 atoms, 60 k-points): 58 s on 32 vCPUs (AMD EPYC).", "Together these used 77 vCPU-minutes."]}}